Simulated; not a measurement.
{"formula": "AgBiNiF6", "space_group": "P-31c", "property": "infrared spectrum", "method": {"name": "r²SCAN+U (U = 2.4 eV on Ni), from the harmonic vibrations at Γ and the Born charges, with those charges from Berry phases, and with the electronic permittivity in HSE06", "program": "dft", "known_error": "In our tests of r²SCAN on 200 measured infrared and Raman lines of 41 crystals, half of the frequencies were within 1.6% and nine in ten within 7%, soft ones worst, but no intensity was compared with a measurement; none of those tests was on a magnet."}, "notes": ["In our tests HSE06's electronic permittivity was 5% below the measured one in MnO, and 7 to 25% below PBEsol+U's in four oxides.", "By symmetry, the optical modes are 3A1g + 8Eg, seen in Raman spectra alone; 5A2u + 9Eu, seen in infrared spectra alone; and 4A1u + 5A2g, seen in neither.", "Only a few kinds of bond are examined in naming a mode's motion, so it may also stretch others.", "The lines are at their harmonic, transverse frequencies, and a negative one is imaginary. Stability away from Γ wasn't calculated. Intensities are areas, averaged over directions and for a mole of the formula as it's written. A relative one has the largest as 100, and is null where symmetry forbids the line. Brackets give the direction of the field that is absorbed. Only the main shares of the kinetic energy are given.", "The values leave out spin–orbit coupling.", "The remaining notes are on the crystal's structure and ground state.", "In our tests on five chlorides and bromides, the gap in r²SCAN with a U was up to 1.5 eV too narrow. We have tested no fluoride, whose gap may be several eV too narrow.", "With spin–orbit coupling a gap in r²SCAN+U is usually too narrow, so it needn't be nearer the real one than the gap without.", "r²SCAN+U can choose the wrong magnetic order, or give one to a crystal that really has none."], "caution": "The crystal's structure or ground state is in some doubt; see the notes after the results.", "values": {"infrared_active_lines": 14, "strongest_line_cm-1": null, "as_calculated_for_the_unstable_structure": {"strongest_line_cm-1": 241, "its_intensity_km_per_mol": 778, "total_intensity_km_per_mol": 2328, "highest_polar_longitudinal_frequency_cm-1": 454, "lines": [{"frequency_cm-1": -71, "symmetry": "A2u (∥ c)", "relative_intensity": 1, "raman_active": false, "kinetic_energy": "F 73%"}, {"frequency_cm-1": -47, "symmetry": "A2g", "relative_intensity": null, "raman_active": false, "kinetic_energy": "Bi 61%, F 33%"}, {"frequency_cm-1": 41, "symmetry": "Eg", "relative_intensity": null, "raman_active": true, "kinetic_energy": "Bi 60%, F 27%"}, {"frequency_cm-1": 65, "symmetry": "A2g", "relative_intensity": null, "raman_active": false, "kinetic_energy": "F 53%, Bi 25%, Ni 21%", "motion": "shifts NiF₆ groups"}, {"frequency_cm-1": 66, "symmetry": "Eu (⊥ c)", "relative_intensity": 0, "raman_active": false, "kinetic_energy": "Ag 53%, F 47%"}, {"frequency_cm-1": 70, "symmetry": "A2u (∥ c)", "relative_intensity": 1, "raman_active": false, "kinetic_energy": "Ag 65%, Bi 28%"}, {"frequency_cm-1": 80, "symmetry": "A1u", "relative_intensity": null, "raman_active": false, "kinetic_energy": "Ag 99%"}, {"frequency_cm-1": 91, "symmetry": "Eu (⊥ c)", "relative_intensity": 0, "raman_active": false, "kinetic_energy": "Ag 48%, F 33%, Bi 19%"}, {"frequency_cm-1": 102, "symmetry": "Eu (⊥ c)", "relative_intensity": 7, "raman_active": false, "kinetic_energy": "Ag 67%, F 25%"}, {"frequency_cm-1": 130, "symmetry": "Eg", "relative_intensity": null, "raman_active": true, "kinetic_energy": "F 88%"}, {"frequency_cm-1": 154, "symmetry": "Eu (⊥ c)", "relative_intensity": 10, "raman_active": false, "kinetic_energy": "F 83%", "motion": "bends NiF₆ groups"}, {"frequency_cm-1": 155, "symmetry": "A2u (∥ c)", "relative_intensity": 5, "raman_active": false, "kinetic_energy": "F 45%, Ni 42%"}, {"frequency_cm-1": 166, "symmetry": "Eg", "relative_intensity": null, "raman_active": true, "kinetic_energy": "F 77%, Bi 16%", "motion": "bends NiF₆ groups"}, {"frequency_cm-1": 168, "symmetry": "A1u", "relative_intensity": null, "raman_active": false, "kinetic_energy": "F 99%", "motion": "bends NiF₆ groups"}, {"frequency_cm-1": 175, "symmetry": "A2g", "relative_intensity": null, "raman_active": false, "kinetic_energy": "F 53%, Ni 45%"}, {"frequency_cm-1": 201, "symmetry": "Eu (⊥ c)", "relative_intensity": 31, "raman_active": false, "kinetic_energy": "F 47%, Ni 30%, Bi 21%"}, {"frequency_cm-1": 203, "symmetry": "A1g", "relative_intensity": null, "raman_active": true, "kinetic_energy": "F 100%", "motion": "bends NiF₆ groups"}, {"frequency_cm-1": 214, "symmetry": "Eg", "relative_intensity": null, "raman_active": true, "kinetic_energy": "F 67%, Ni 19%"}, {"frequency_cm-1": 232, "symmetry": "Eg", "relative_intensity": null, "raman_active": true, "kinetic_energy": "F 84%", "motion": "bends NiF₆ groups"}, {"frequency_cm-1": 241, "symmetry": "Eu (⊥ c)", "relative_intensity": 100, "raman_active": false, "kinetic_energy": "F 81%, Ni 16%", "motion": "stretches Bi–F"}, {"frequency_cm-1": 270, "symmetry": "A2u (∥ c)", "relative_intensity": 17, "raman_active": false, "kinetic_energy": "F 91%", "motion": "bends NiF₆ groups"}, {"frequency_cm-1": 284, "symmetry": "Eg", "relative_intensity": null, "raman_active": true, "kinetic_energy": "F 93%"}, {"frequency_cm-1": 284, "symmetry": "A2g", "relative_intensity": null, "raman_active": false, "kinetic_energy": "F 88%", "motion": "stretches Bi–F"}, {"frequency_cm-1": 307, "symmetry": "Eu (⊥ c)", "relative_intensity": 60, "raman_active": false, "kinetic_energy": "F 90%", "motion": "stretches Ni–F antisymmetrically"}, {"frequency_cm-1": 326, "symmetry": "Eg", "relative_intensity": null, "raman_active": true, "kinetic_energy": "F 99%", "motion": "bends NiF₆ groups"}, {"frequency_cm-1": 330, "symmetry": "Eu (⊥ c)", "relative_intensity": 0, "raman_active": false, "kinetic_energy": "F 100%", "motion": "bends NiF₆ groups"}, {"frequency_cm-1": 345, "symmetry": "A2u (∥ c)", "relative_intensity": 39, "raman_active": false, "kinetic_energy": "F 63%, Ni 36%", "motion": "stretches Ni–F antisymmetrically"}, {"frequency_cm-1": 366, "symmetry": "Eg", "relative_intensity": null, "raman_active": true, "kinetic_energy": "F 66%, Ni 34%", "motion": "stretches Ni–F antisymmetrically"}, {"frequency_cm-1": 376, "symmetry": "Eu (⊥ c)", "relative_intensity": 28, "raman_active": false, "kinetic_energy": "F 72%, Ni 28%", "motion": "stretches Ni–F antisymmetrically"}, {"frequency_cm-1": 403, "symmetry": "A1u", "relative_intensity": null, "raman_active": false, "kinetic_energy": "F 99%", "motion": "stretches Ni–F symmetrically"}, {"frequency_cm-1": 409, "symmetry": "A1g", "relative_intensity": null, "raman_active": true, "kinetic_energy": "F 100%", "motion": "stretches Ni–F symmetrically"}, {"frequency_cm-1": 418, "symmetry": "A1g", "relative_intensity": null, "raman_active": true, "kinetic_energy": "F 100%", "motion": "bends NiF₆ groups"}, {"frequency_cm-1": 422, "symmetry": "A2g", "relative_intensity": null, "raman_active": false, "kinetic_energy": "F 73%, Ni 22%"}, {"frequency_cm-1": 426, "symmetry": "A1u", "relative_intensity": null, "raman_active": false, "kinetic_energy": "F 100%", "motion": "bends NiF₆ groups"}]}}, "structure": {"cell": {"a": 5.795, "c": 9.372}, "sites": [["Ag", "2b", 0, 0, 0], ["Bi", "2c", "1/3", "2/3", 0.25], ["Ni", "2d", "2/3", "1/3", 0.25], ["F", "12i", 0.0341, 0.381, 0.634]], "relaxed_in": "r²SCAN+U (U = 2.4 eV on Ni)", "starting_structure": "a calculated one from the Alexandria database"}, "ground_state": {"method": "r²SCAN+U", "program": "dft", "energy_above_hull_meV_per_atom": 99, "magnetic_order": "antiferromagnetic", "kind_of_order_is_decided_in_this_method": false}, "notes_on_the_results": {"notes": ["No line or strength counts as a value, since the structure is unstable.", "The Born charges, as means over directions and each element's atoms, are 1.43 for Ag, 4.04 for Bi, 2.09 for Ni and −1.26 for F. A line's dipole needn't follow from the mean Born charges, since their principal values run from 3.04 to 4.54 for Bi, from 1.50 to 2.39 for Ni and from −2.02 to −0.53 for F.", "An imaginary frequency means that in r²SCAN+U the crystal would distort along that vibration. Moving the atoms along the vibration at 71i cm⁻¹ would lower the space group to P31c.", "The remaining notes are on the crystal's structure and ground state.", "The magnetic order is undecided, since the lowest states are too close to rank with confidence.", "The gap depends on the order: in r²SCAN+U and on the same k-points, another state, with a net moment of 2.0 μB per formula unit, has a gap that is 0.06 eV narrower."]}, "run_times": {"this_property": ["r²SCAN+U finite-difference Γ-point phonons with their ground state (18 atoms, 48 k-points, spin-polarised): 5.0 min on 16 vCPUs (Intel Xeon).", "r²SCAN+U single point with Berry-phase polarisation (18 atoms, 48 k-points, spin-polarised): 27 s on 4 vCPUs (Intel Xeon).", "r²SCAN+U single point with Berry-phase polarisation, 9 runs (18 atoms, 48 k-points, spin-polarised): 11 to 55 s each on 16 vCPUs, summing to 4.0 min.", "HSE06 single point (18 atoms, 12 k-points, spin-polarised): 52 s on 16 vCPUs (Intel Xeon).", "HSE06 DFPT permittivity and Born charges with their ground state (18 atoms, 12 k-points, further k-points of its own for the field's response, spin-polarised): 6.2 min on 16 vCPUs (Intel Xeon).", "Together these used 4.3 vCPU-hours."]}}